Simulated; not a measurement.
{"formula": "TaC2H6SeCl5", "space_group": "Cmc2_1", "property": "spin–orbit splittings at the band edges", "method": {"name": "r²SCAN with spin–orbit coupling", "program": "dft", "known_error": "In our tests on 11 semiconductors with no atom heavier than tellurium, r²SCAN's split-off energies were typically 5% under the measured ones (in Carrier and Wei, arXiv:cond-mat/0403409), while its gaps are usually too narrow, and its spin splittings have had only one test against measurement (Sakano et al., arXiv:1205.3005)."}, "notes": ["The bands, and so the gap, were made self-consistent with spin–orbit coupling, with no atom moved.", "Coordinates of k are in the reciprocal axes of the conventional cell.", "The remaining notes are on the crystal's structure and ground state.", "In a crystal of molecules, the gap in r²SCAN+rVV10 was typically 35 to 45% narrower than by G₀W₀ in our tests."], "values": {"r²SCAN_gap_without_the_coupling_eV": 2.5, "r²SCAN_gap_with_the_coupling_eV": 2.4, "valence_top_at": "near k = (0, 0.08, 0)", "conduction_bottom_at": "near k = (0, 0.25, 0)", "valence_spin_splitting_meV": 9, "valence_spin_splitting_coefficient_α_eV_Å": 0.11, "conduction_spin_splitting_meV": 13, "conduction_spin_splitting_coefficient_α_eV_Å": 0.05}, "structure": {"cell": {"a": 7.995, "b": 11.837, "c": 10.759}, "sites": [["Ta", "4a", 0, 0.2072, 0], ["C", "8b", 0.1803, 0.4459, 0.1929], ["H", "8b", 0.1723, 0.4709, 0.7352], ["H", "8b", 0.1639, 0.3788, 0.261], ["H", "8b", 0.2023, 0.0639, 0.6433], ["Se", "4a", 0, 0.4359, 0.0716], ["Cl", "4a", 0, 0.0193, 0.9454], ["Cl", "4a", 0, 0.1736, 0.2131], ["Cl", "4a", 0, 0.277, 0.7966], ["Cl", "8b", 0.2115, 0.269, 0.5032]], "relaxed_in": "r²SCAN+rVV10", "starting_structure": "a calculated one from the Materials Project"}, "ground_state": {"method": "r²SCAN+rVV10", "program": "dft", "energy_above_hull_meV_per_atom": 19, "magnetic_order": "none"}, "notes_on_the_results": {"notes": ["Without the coupling, the conduction edge at Γ has three levels within 161 meV. With it, the second pair of levels there lies 93 meV higher than the first, and the third 194 meV higher. The closest fit to one threefold level has a split-off energy of 92 meV. That doesn't count as a value, since without the coupling another level lies only 25 meV beyond them, and may be among those pairs.", "Without the coupling, the valence edge isn't a threefold level that lies clear of the other bands, so it gets no split-off energy.", "Spins at the valence edge: the band's two branches lie 8.9 meV apart. The edge lies 0.044 Å⁻¹ from Γ, where time reversal makes them meet, and 2.1 meV higher than the band there. Near Γ they part by 2αk, with a linear coefficient α of 0.11 eV Å along [0 1 0] and next to nothing across it. The spins keep mostly to one axis, along [1 0 0]. Their component along it makes up 100% of their squared length, with each direction of k weighted by its splitting squared. Rashba's pattern makes up 47% of the spins' squared length, with the same weights.", "Spins at the conduction edge: the band's two branches lie 13 meV apart. The edge lies 0.133 Å⁻¹ from Γ, where time reversal makes them meet, and 4.4 meV lower than the band there. Near Γ they part by 2αk, with a linear coefficient α of 0.05 eV Å along [0 1 0] and next to nothing across it. The spins keep mostly to one axis, along [1 0 0]. Their component along it makes up 95% of their squared length, with each direction of k weighted by its splitting squared. Rashba's pattern makes up 71% of the spins' squared length, with the same weights."]}, "run_times": {"this_property": ["r²SCAN single point (30 atoms, 24 k-points): 25 s on 4 vCPUs (AMD EPYC).", "r²SCAN single point (30 atoms, 96 k-points): 14 s on 16 vCPUs (AMD EPYC).", "r²SCAN single point with band energies, 2 runs (30 atoms, 24 k-points): 10 s (bands at 42 k-points) and 13 s (bands at 16 k-points) on 16 vCPUs (AMD EPYC).", "r²SCAN+SOC single point with band energies (30 atoms, 24 k-points, with a search for the band edges over many further k-points): 97 s on 16 vCPUs (AMD EPYC).", "Together these used 37 vCPU-minutes."]}}